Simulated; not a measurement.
{"series": "Ions by the loss of O from WO2Brₙ, in the gas", "what_changes": "the number of Br ligands, n", "about": "These values are gathered from the members' own records, and the series may have further members that aren't given here. A pair of members is compared in the methods that have both. The methods disagree on it if two put it in opposite orders, each by more than any stated margin, and it's otherwise too close to tell if one is within that margin. Signs are counted likewise. A percentage is null where the mean size is within the margin. Agreement between methods doesn't show that they're right.", "quantities": [{"quantity": "the threshold at 0 K of dissociative attachment, with the electron on what is lost, in eV", "methods_and_checks": ["A threshold is the least energy that an electron has to bring for the parts at rest, with no barrier or resonance calculated, and a negative one means that the step gives out energy. Single points in PySCF, in a triple-zeta basis with diffuse functions (quadruple zeta for CCSD(T)), on ωB97X-D3(BJ) structures, with a shared spin–orbit shift and, unless the value is vertical, zero-point energy. A member may never have been made. Each ion has the lowest form that any start reached. Other isomers weren't searched for, and may lie lower. Thresholds of attachment aren't checked against measurements."], "members": [{"member": "e⁻ + WO2 → WO + O⁻", "note": "The methods disagree on the spin of WO: the singlet is lower in r²SCAN-D4, by up to 0.03 eV. The relaxed WO is taken as the triplet in every method. In ωB97M-V, WO2 is a mixture of spins (⟨S²⟩ is 0.44, against 0.00 for a pure singlet), and no energy is corrected for that.", "ωB97M-V": 5.09, "PBE0-D3(BJ)": 5.38, "r²SCAN-D4": 5.84, "B2GP-PLYP-D3(BJ)": 5.51, "CCSD(T)": 5.32}, {"member": "e⁻ + WO2Br → WOBr + O⁻", "ωB97M-V": 5.51, "PBE0-D3(BJ)": 5.56, "r²SCAN-D4": 5.83, "B2GP-PLYP-D3(BJ)": 5.94, "CCSD(T)": 5.72}, {"member": "e⁻ + WO2Br2 → WOBr2 + O⁻", "note": "The singlet of WOBr2 lies too close to its triplet to be sure of its spin.", "ωB97M-V": 5.34, "PBE0-D3(BJ)": 5.5, "r²SCAN-D4": 5.81, "B2GP-PLYP-D3(BJ)": 5.94, "CCSD(T)": 5.67}], "agreement": {"margin": 0.05, "all methods": {"on_each_member's_sign": {"agree": 3, "disagree": 0}, "on_each_pair's_order": {"agree": 0, "disagree": 0, "too_close_to_tell": 3}}, "PBE0-D3(BJ) against ωB97M-V": {"on_each_member's_sign": {"agree": 3, "disagree": 0}, "on_each_pair's_order": {"agree": 3, "disagree": 0}, "mean_difference": 0.167, "mean_absolute_difference_as_percent_of_the_mean_size": 3.1, "mean_absolute_difference_in_changes_between_members_as_percent_of_their_mean_size": 57.1}, "r²SCAN-D4 against ωB97M-V": {"on_each_member's_sign": {"agree": 3, "disagree": 0}, "on_each_pair's_order": {"agree": 0, "disagree": 0, "too_close_to_tell": 3}, "mean_difference": 0.513, "mean_absolute_difference_as_percent_of_the_mean_size": 9.7, "mean_absolute_difference_in_changes_between_members_as_percent_of_their_mean_size": 102.4}, "B2GP-PLYP-D3(BJ) against ωB97M-V": {"on_each_member's_sign": {"agree": 3, "disagree": 0}, "on_each_pair's_order": {"agree": 2, "disagree": 0, "too_close_to_tell": 1}, "mean_difference": 0.483, "mean_absolute_difference_as_percent_of_the_mean_size": 9.1, "mean_absolute_difference_in_changes_between_members_as_percent_of_their_mean_size": 42.9}, "CCSD(T) against ωB97M-V": {"on_each_member's_sign": {"agree": 3, "disagree": 0}, "on_each_pair's_order": {"agree": 2, "disagree": 0, "too_close_to_tell": 1}, "mean_difference": 0.257, "mean_absolute_difference_as_percent_of_the_mean_size": 4.8, "mean_absolute_difference_in_changes_between_members_as_percent_of_their_mean_size": 28.6}}}, {"quantity": "the threshold at 0 K of dissociative ionisation, in eV", "methods_and_checks": ["A threshold is the least energy that an electron has to bring for the parts at rest, with no barrier or resonance calculated, and a negative one means that the step gives out energy. Single points in PySCF, in a triple-zeta basis with diffuse functions (quadruple zeta for CCSD(T)), on ωB97X-D3(BJ) structures, with a shared spin–orbit shift and, unless the value is vertical, zero-point energy. A member may never have been made. Each ion has the lowest form that any start reached. Other isomers weren't searched for, and may lie lower. The check that follows covers only the members that are marked as within it. On 16 measured thresholds of dissociative ionisation (of halomethanes, three hydrides and three carbonyls), ωB97M-V is off by a mean of 0.25 eV (2.1%), which passes the limit of 3% that was set beforehand, as do its trends."], "members": [{"member": "e⁻ + WO2 → WO⁺ + O + 2 e⁻", "note": "CCSD(T) is unsure, since its triples move it by 0.71 eV for this value. In ωB97M-V, WO2 is a mixture of spins (⟨S²⟩ is 0.44, against 0.00 for a pure singlet), and no energy is corrected for that.", "ωB97M-V": 14.63, "PBE0-D3(BJ)": 14.49, "r²SCAN-D4": 14.91, "B2GP-PLYP-D3(BJ)": 14.77, "CCSD(T)": 14.68}, {"member": "e⁻ + WO2Br → WOBr⁺ + O + 2 e⁻", "ωB97M-V": 15.4, "PBE0-D3(BJ)": 15.32, "r²SCAN-D4": 15.66, "B2GP-PLYP-D3(BJ)": 15.57, "CCSD(T)": 15.51}, {"member": "e⁻ + WO2Br2 → WOBr2⁺ + O + 2 e⁻", "ωB97M-V": 15.43, "PBE0-D3(BJ)": 15.36, "r²SCAN-D4": 15.62, "B2GP-PLYP-D3(BJ)": 15.63, "CCSD(T)": 15.54}], "agreement": {"margin": 0.05, "all methods": {"on_each_member's_sign": {"agree": 3, "disagree": 0}, "on_each_pair's_order": {"agree": 2, "disagree": 0, "too_close_to_tell": 1}}, "PBE0-D3(BJ) against ωB97M-V": {"on_each_member's_sign": {"agree": 3, "disagree": 0}, "on_each_pair's_order": {"agree": 2, "disagree": 0, "too_close_to_tell": 1}, "mean_difference": -0.0967, "mean_absolute_difference_as_percent_of_the_mean_size": 0.6, "mean_absolute_difference_in_changes_between_members_as_percent_of_their_mean_size": 8.8}, "r²SCAN-D4 against ωB97M-V": {"on_each_member's_sign": {"agree": 3, "disagree": 0}, "on_each_pair's_order": {"agree": 2, "disagree": 0, "too_close_to_tell": 1}, "mean_difference": 0.243, "mean_absolute_difference_as_percent_of_the_mean_size": 1.6, "mean_absolute_difference_in_changes_between_members_as_percent_of_their_mean_size": 11.2}, "B2GP-PLYP-D3(BJ) against ωB97M-V": {"on_each_member's_sign": {"agree": 3, "disagree": 0}, "on_each_pair's_order": {"agree": 2, "disagree": 0, "too_close_to_tell": 1}, "mean_difference": 0.17, "mean_absolute_difference_as_percent_of_the_mean_size": 1.1, "mean_absolute_difference_in_changes_between_members_as_percent_of_their_mean_size": 7.5}, "CCSD(T) against ωB97M-V": {"on_each_member's_sign": {"agree": 3, "disagree": 0}, "on_each_pair's_order": {"agree": 2, "disagree": 0, "too_close_to_tell": 1}, "mean_difference": 0.09, "mean_absolute_difference_as_percent_of_the_mean_size": 0.6, "mean_absolute_difference_in_changes_between_members_as_percent_of_their_mean_size": 7.5}}}, {"quantity": "the threshold at 0 K of dissociative attachment, with the electron on what remains, in eV", "methods_and_checks": ["A threshold is the least energy that an electron has to bring for the parts at rest, with no barrier or resonance calculated, and a negative one means that the step gives out energy. Single points in PySCF, in a triple-zeta basis with diffuse functions (quadruple zeta for CCSD(T)), on ωB97X-D3(BJ) structures, with a shared spin–orbit shift and, unless the value is vertical, zero-point energy. A member may never have been made. Each ion has the lowest form that any start reached. Other isomers weren't searched for, and may lie lower. Thresholds of attachment aren't checked against measurements."], "members": [{"member": "e⁻ + WO2 → WO⁻ + O", "note": "In ωB97M-V, WO2 is a mixture of spins (⟨S²⟩ is 0.44, against 0.00 for a pure singlet), and no energy is corrected for that.", "ωB97M-V": 5.57, "PBE0-D3(BJ)": 5.7, "r²SCAN-D4": 6.16, "B2GP-PLYP-D3(BJ)": 6.05, "CCSD(T)": 5.78}, {"member": "e⁻ + WO2Br → WOBr⁻ + O", "note": "The methods disagree on the spin of WOBr⁻: the singlet is lower in r²SCAN-D4, by up to 0.06 eV. The relaxed WOBr⁻ is taken as the triplet in every method.", "ωB97M-V": 4.99, "PBE0-D3(BJ)": 5.25, "r²SCAN-D4": 5.8, "B2GP-PLYP-D3(BJ)": 5.44, "CCSD(T)": 5.19}, {"member": "e⁻ + WO2Br2 → WOBr2⁻ + O", "ωB97M-V": 4.74, "PBE0-D3(BJ)": 4.99, "r²SCAN-D4": 5.45, "B2GP-PLYP-D3(BJ)": 5.3, "CCSD(T)": 4.97}], "agreement": {"margin": 0.05, "all methods": {"on_each_member's_sign": {"agree": 3, "disagree": 0}, "on_each_pair's_order": {"agree": 3, "disagree": 0}}, "PBE0-D3(BJ) against ωB97M-V": {"on_each_member's_sign": {"agree": 3, "disagree": 0}, "on_each_pair's_order": {"agree": 3, "disagree": 0}, "mean_difference": 0.213, "mean_absolute_difference_as_percent_of_the_mean_size": 4.2, "mean_absolute_difference_in_changes_between_members_as_percent_of_their_mean_size": 15.7}, "r²SCAN-D4 against ωB97M-V": {"on_each_member's_sign": {"agree": 3, "disagree": 0}, "on_each_pair's_order": {"agree": 3, "disagree": 0}, "mean_difference": 0.703, "mean_absolute_difference_as_percent_of_the_mean_size": 13.8, "mean_absolute_difference_in_changes_between_members_as_percent_of_their_mean_size": 26.5}, "B2GP-PLYP-D3(BJ) against ωB97M-V": {"on_each_member's_sign": {"agree": 3, "disagree": 0}, "on_each_pair's_order": {"agree": 3, "disagree": 0}, "mean_difference": 0.497, "mean_absolute_difference_as_percent_of_the_mean_size": 9.7, "mean_absolute_difference_in_changes_between_members_as_percent_of_their_mean_size": 13.3}, "CCSD(T) against ωB97M-V": {"on_each_member's_sign": {"agree": 3, "disagree": 0}, "on_each_pair's_order": {"agree": 3, "disagree": 0}, "mean_difference": 0.213, "mean_absolute_difference_as_percent_of_the_mean_size": 4.2, "mean_absolute_difference_in_changes_between_members_as_percent_of_their_mean_size": 3.6}}}]}